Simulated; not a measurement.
{"formula": "GeO2", "space_group": "P3_121", "property": "a dopant's or impurity's charge states, levels and formation energy", "of": {"defect": "Ni on Ge's site"}, "series": ["Guests on Ge's site in GeO2 (P3_121)", "Ni on Ge's site in different crystals"], "results": {"r²SCAN": {"method": {"name": "r²SCAN supercell at one k-point, searched from several starting structures in PBEsol, with more supplied afterwards, corrected for its size, and set against HSE06's band edges, with the energies of the states that are stable or nearly so from a larger supercell of 162 atoms", "program": "VASP 6.6.1 for the supercells and the alignment of the band edges, and our DFT code for the host's permittivities, gap in HSE06 and competing phases, with our own scripts for the search, the relaxations and the size correction", "known_error": "As it's run here, against 45 measured levels of 3d metals on a site (19 in Si or Ge), this method was 0.21 eV off on average, or 17% of the gap (101% at worst), and mostly too high, where guessing mid-gap is 24% off. Any that it didn't find in the gap (8) count as at its edge. That missed our pass mark, since it often mistook the change from one guest to another. As it's run here, 30 levels of 3d metals were 0.19 eV from measured ones on average, or 22% of their mean depth, and mostly too high. Any that it didn't find in the gap (1) count as at its edge. The tests of the method as it's run here weren't blind: the calculation, and our rules for which values count, were refined after results on those cases had been seen, though nothing was fitted to them. With earlier builds and no larger supercell, a blind test passed our mark on 28 levels of Ti to Cu, nearly all in tetrahedral semiconductors, whose depths were 0.18 eV from measured ones on average (21% of the mean depth), though both in gaps of over 3.5 eV were 0.8 eV too high. Formation energies were checked only for 8 interstitial 3d metals in Si, and were 0.43 eV (16%) from measured ones on average, and mostly too low.", "formation_energies": "They are VASP's, all lowered by 0.01 eV, which is our DFT code's difference from it on single points at a charge of −1, each with its own elements. That is because VASP's PAW files here are lighter."}, "values": {"host_band_gap_in_HSE06_eV": 5.49, "stable_charges": [3, 1, 0, -1, -2], "further_charges_may_be_stable": true, "transition_levels": [{"charges": "+3/+1", "above_valence_band_eV": 1.14, "below_conduction_band_eV": 4.35}, {"charges": "+1/0", "above_valence_band_eV": 1.23, "below_conduction_band_eV": 4.25}, {"charges": "0/-1", "above_valence_band_eV": 2.62, "below_conduction_band_eV": 2.86}, {"charges": "-1/-2", "above_valence_band_eV": 5.07, "below_conduction_band_eV": 0.42}], "formation_energy_with_fermi_level_at_valence_band_top_eV": {"+3": -0.18, "+2": 1.52, "+1": 2.09, "0": 3.33, "-1": 5.95, "-2": 11.02}, "formation_energy_with_fermi_level_in_mid_gap_eV": 3.21, "growth_for_these_energies": {"favours_the_defect": "most", "chemical_potentials_from_elements_at_0_K_eV": {"Ni": -1.58, "Ge": -3.08}, "in_equilibrium_with": ["O₂ gas at 1000 K and 1 bar", "solid Ni₂GeO₄ from the Materials Project"]}, "unpaired_electrons": {"+3": null, "+1": null, "0": 4, "-1": 3, "-2": 2}, "capture_of_a_carrier": {"charge_before": 0, "captures": "electron", "zero_phonon_line_eV": 2.86, "relaxation_energy_eV": 0.68, "mean_phonon_energy_meV": 89, "huang_rhys_factor": 7.6, "classical_barrier_to_nonradiative_capture_eV": 1.77, "emission_peak_if_radiative_eV": 2.19, "emission_width_at_300_K_eV": 0.6}}, "bader_charges": {"method": "Bader's partition of r²SCAN's density in our DFT code, on VASP's structures and spins, in units of e. They are usually much smaller than formal charges.", "by_the_cell's_charge": {"+3": {"guest": 1.47, "atom_that_it_replaces": 2.53, "nearest_neighbours": [{"element": "O", "count": 5, "mean_charge": -0.92, "in_the_perfect_crystal": -1.27}]}, "+1": {"guest": 1.69, "atom_that_it_replaces": 2.53, "nearest_neighbours": [{"element": "O", "count": 4, "mean_charge": -0.93, "in_the_perfect_crystal": -1.27}]}, "0": {"guest": 1.64, "atom_that_it_replaces": 2.53, "nearest_neighbours": [{"element": "O", "count": 4, "mean_charge": -1.04, "in_the_perfect_crystal": -1.27}]}, "−1": {"guest": 1.58, "atom_that_it_replaces": 2.53, "nearest_neighbours": [{"element": "O", "count": 4, "mean_charge": -1.17, "in_the_perfect_crystal": -1.27}]}, "−2": {"guest": 1.33, "atom_that_it_replaces": 2.53, "nearest_neighbours": [{"element": "O", "count": 4, "mean_charge": -1.23, "in_the_perfect_crystal": -1.27}]}}}, "second_code": {"method": "Our DFT code repeated the stable states in r²SCAN as single points on VASP's structures and spins, with its own PAW files and its own energies of the elements. It then searched each for a lower electronic state, with the spin free and the atoms held. The structures, the band edges, any change in a larger supercell and any hydrogen-like estimate are taken from the first calculation, so those aren't checked.", "levels_above_valence_band": {"(+3/+1)": {"VASP_eV": 1.14, "dft_eV": 1.19, "difference_as_percent_of_the_gap": 0.9}, "(+1/0)": {"VASP_eV": 1.23, "dft_eV": 1.19, "difference_as_percent_of_the_gap": -0.9}, "(0/−1)": {"VASP_eV": 2.62, "dft_eV": 2.58, "difference_as_percent_of_the_gap": -0.8}, "(−1/−2)": {"VASP_eV": 5.07, "dft_eV": 5.09, "difference_as_percent_of_the_gap": 0.5}}, "formation_energy_from_the_elements_in_mid_gap": {"VASP_eV": 4.72, "dft_eV": 4.71, "difference_as_percent": -0.3}, "search_by_charge": {"+3": "It found no state more than 0.05 eV lower.", "+1": "It found no state more than 0.05 eV lower.", "0": "It found no state more than 0.05 eV lower.", "−1": "It found no state more than 0.05 eV lower.", "−2": "It found no state more than 0.05 eV lower."}}}, "HSE06": {"method": {"name": "HSE06 supercell at one k-point, with the atoms relaxed from where r²SCAN left them after a search in PBEsol, and also from where the other hybrid did, and from the structures that were supplied afterwards, and corrected for its size, with r²SCAN's changes of energy in a larger supercell of 162 atoms", "program": "Our DFT code, after the semilocal runs in VASP 6.6.1, with our own scripts for the search, the relaxations and the size correction", "known_error": "As it's run here, against 45 measured levels of 3d metals on a site (19 in Si or Ge), this method was 0.18 eV off on average, or 16% of the gap (101% at worst), where guessing mid-gap is 24% off. Any that it didn't find in the gap (7) count as at its edge. That missed our pass mark, since it often mistook the change from one guest to another. As it's run here, 30 levels of 3d metals were 0.18 eV from measured ones on average, or 21% of their mean depth. Any that it didn't find in the gap (5) count as at its edge. The tests of the method as it's run here weren't blind: the calculation, and our rules for which values count, were refined after results on those cases had been seen, though nothing was fitted to them."}, "values": {"host_band_gap_eV": 5.59, "stable_charges": [3, 2, 0, -1, -2], "transition_levels": [{"charges": "+3/+2", "above_valence_band_eV": 0.78, "below_conduction_band_eV": 4.81}, {"charges": "+2/0", "below_conduction_band_eV": 3.76}, {"charges": "0/-1", "above_valence_band_eV": 1.96, "below_conduction_band_eV": 3.63}, {"charges": "-1/-2", "above_valence_band_eV": 4.87, "below_conduction_band_eV": 0.71}], "capture_of_a_carrier": {"charge_before": 0, "captures": "electron", "zero_phonon_line_eV": 3.63, "relaxation_energy_eV": 0.77, "mean_phonon_energy_meV": 94, "huang_rhys_factor": 8.1, "classical_barrier_to_nonradiative_capture_eV": 2.66, "emission_peak_if_radiative_eV": 2.86, "emission_width_at_300_K_eV": 0.65}}}, "DD-RSH-CAM": {"method": {"name": "DD-RSH-CAM supercell at one k-point, with the atoms relaxed from where r²SCAN left them after a search in PBEsol, and also from where the other hybrid did, and from the structures that were supplied afterwards, and corrected for its size, with r²SCAN's changes of energy in a larger supercell of 162 atoms", "program": "Our DFT code, after the semilocal runs in VASP 6.6.1, with our own scripts for the search, the relaxations and the size correction", "known_error": "As it's run here, against 42 measured levels of 3d metals on a site (19 in Si or Ge), this method was 0.23 eV off on average, or 19% of the gap (89% at worst), where guessing mid-gap is 24% off. Any that it didn't find in the gap (7) count as at its edge. That missed our pass mark, since it often mistook the change from one guest to another. It gave no value for 3 more. As it's run here, 27 levels of 3d metals were 0.44 eV from measured ones on average, or 51% of their mean depth. We count that as a miss. Any that it didn't find in the gap (7) count as at its edge. It gave no value for 3 more, which may be the harder ones. The tests of the method as it's run here weren't blind: the calculation, and our rules for which values count, were refined after results on those cases had been seen, though nothing was fitted to them."}, "values": {"host_band_gap_eV": 8.38, "stable_charges": null, "transition_levels": [{"charges": "+3/+2", "above_valence_band_eV": null, "below_conduction_band_eV": null}, {"charges": "+2/0", "above_valence_band_eV": null, "below_conduction_band_eV": null}, {"charges": "0/-1", "above_valence_band_eV": null, "below_conduction_band_eV": null}, {"charges": "-1/-2", "above_valence_band_eV": null, "below_conduction_band_eV": null}]}}}, "formation_energy_from_the_elements_in_mid_gap": {"about": "The guest comes from its element at 0 K, and any atom that it replaces returns to its own, so no compound limits their chemical potentials. The Fermi level is in the middle of HSE06's gap, and each method has its own lowest charge there. The elements have r²SCAN's structures and magnetic orders in each method, but for weak moments and moves worth under 0.05 eV, and any change that r²SCAN found in a larger supercell is added in each, unless the notes on HSE06 say otherwise. Unless it's noted otherwise, the r²SCAN and rev-vdW-DF2 values are VASP's, shifted by our DFT code's difference from it on single points in r²SCAN. The HSE06 value comes from the same code and supercells as its levels, with no dispersion forces. The rev-vdW-DF2 value comes from single points in VASP on r²SCAN's structures and spins, at each charge within 0.5 eV of the lowest in r²SCAN. HSE06's and rev-vdW-DF2's formation energies haven't been checked against measurements. The charge in mid-gap is −1 in r²SCAN, −1 in HSE06, 0 in rev-vdW-DF2. HSE06's value rests on elemental Ni, and a hybrid is poorly suited to a magnetic metal.", "r²SCAN": {"program": "VASP, shifted towards our DFT code", "charge": -1, "energy_eV": 4.71}, "HSE06": {"program": "our DFT code", "charge": -1, "energy_eV": 4.38, "by_charge_with_fermi_level_at_valence_band_top_eV": {"+3": 0.79, "+2": 1.57, "0": 5.21, "−1": 7.17, "−2": 12.04}}, "rev-vdW-DF2": {"program": "VASP, shifted towards our DFT code", "charge": 0, "energy_eV": 4.85}, "agreement": {"on_the_sign": "they agree", "spread_eV": 0.47, "spread_as_percent_of_the_mean_size": 10}}, "explaining_quantities": {"about": "These are for the first supercell, and the charges that came out stable, except those whose energy is only an estimate. Each functional relaxes from the last one's structure, and stops once it's predicted to gain under 8 meV more (16 in r²SCAN, after its first step), so distances may be a few hundredths of an Å off its own minimum, or still the last one's. One k-point can split bonds that should be equal, by as much as 6% for a soft centre in a narrow gap, and so a splitting of that size doesn't show a real distortion. A guest's move off its site may be false too. Orbitals are Kohn–Sham ones at the supercell's one k-point, which misses the band edges, and count from that functional's own valence-band top with no correction for the cell's charge, so they aren't transition levels. The nearest atoms needn't all be bonded.", "host_band_edges_on_r²SCAN's_structure_with_the_mean_potentials_aligned": {"r²SCAN": {"valence_band_top_eV": 0.0, "conduction_band_bottom_eV": 4.24}, "HSE06": {"valence_band_top_eV": -0.88, "conduction_band_bottom_eV": 4.61}}, "host_static_permittivity_in_r²SCAN_principal_values": [5.9, 5.9, 6.0], "r²SCAN": {"moments_and_shares": "within VASP's atomic spheres", "nearest_atoms_of_the_replaced_atom_Å": {"O": [1.76, 1.76, 1.77, 1.77]}, "by_charge": {"+3": {"is_settled": false, "nearest_atoms_Å": {"O": [1.76, 1.83, 1.95, 1.97, 2.15]}, "guest_off_its_site_Å": 1.94, "largest_move_of_a_host_atom_Å": 1.91, "the_cell's_moment_μB": 1, "moment_on_the_guest_μB": -0.81, "highest_filled_orbital": {"eV": 1.1, "percent_on_the_guest": 45}, "lowest_empty_orbital": {"eV": 2.14, "percent_on_the_guest": 46}}, "+1": {"is_settled": false, "no_atom_moved_in_this_functional": true, "nearest_atoms_Å": {"O": [1.76, 1.76]}, "guest_off_its_site_Å": 0.02, "largest_move_of_a_host_atom_Å": 0.08, "the_cell's_moment_μB": 5, "moment_on_the_guest_μB": 2.13, "highest_filled_orbital": {"eV": 0.05, "percent_on_the_guest": 1}, "lowest_empty_orbital": {"eV": 0.54, "percent_on_the_guest": 42}}, "0": {"nearest_atoms_Å": {"O": [1.79, 1.79, 1.79, 1.79]}, "guest_off_its_site_Å": 0.01, "largest_move_of_a_host_atom_Å": 0.08, "the_cell's_moment_μB": 4, "moment_on_the_guest_μB": 2.07, "highest_filled_orbital": {"eV": 0.69, "percent_on_the_guest": 45}, "lowest_empty_orbital": {"eV": 1.32, "percent_on_the_guest": 48}}, "-1": {"nearest_atoms_Å": {"O": [1.83, 1.83]}, "guest_off_its_site_Å": 0.03, "largest_move_of_a_host_atom_Å": 0.13, "the_cell's_moment_μB": 3, "moment_on_the_guest_μB": 2.0, "highest_filled_orbital": {"eV": 1.69, "percent_on_the_guest": 48}, "lowest_empty_orbital": {"eV": 3.38, "percent_on_the_guest": 74}}, "-2": {"nearest_atoms_Å": {"O": [1.88, 1.88, 1.93, 1.93]}, "guest_off_its_site_Å": 0.22, "largest_move_of_a_host_atom_Å": 0.29, "the_cell's_moment_μB": 2, "moment_on_the_guest_μB": 1.68, "highest_filled_orbital": {"eV": 3.61, "percent_on_the_guest": 80}, "lowest_empty_orbital": {"eV": 4.72, "percent_on_the_guest": 1}}}}, "HSE06": {"moments_and_shares": "Hirshfeld's and Voronoi's, in our DFT code", "nearest_atoms_of_the_replaced_atom_Å": {"O": [1.74, 1.74, 1.74, 1.74]}, "by_charge": {"+3": {"nearest_atoms_Å": {"O": [1.99, 2.09, 2.12]}, "guest_off_its_site_Å": 1.58, "largest_move_of_a_host_atom_Å": 1.5, "the_cell's_moment_μB": 1, "moment_on_the_guest_μB": 1.97, "highest_filled_orbital": {"eV": 0.83, "percent_on_the_guest": 7}, "lowest_empty_orbital": {"eV": 3.8, "percent_on_the_guest": 60}}, "+2": {"nearest_atoms_Å": {"O": [1.81, 2.15, 2.45]}, "guest_off_its_site_Å": 0.91, "largest_move_of_a_host_atom_Å": 1.63, "the_cell's_moment_μB": 0, "moment_on_the_guest_μB": 1.67, "highest_filled_orbital": {"percent_on_the_guest": 34}, "lowest_empty_orbital": {"eV": 5.26, "percent_on_the_guest": 5}}, "0": {"nearest_atoms_Å": {"O": [1.77, 1.77, 1.77, 1.77]}, "guest_off_its_site_Å": 0.01, "largest_move_of_a_host_atom_Å": 0.08, "the_cell's_moment_μB": 4, "moment_on_the_guest_μB": 2.23, "highest_filled_orbital": {"eV": 0.65, "percent_on_the_guest": 1}, "lowest_empty_orbital": {"eV": 2.36, "percent_on_the_guest": 39}}, "-1": {"nearest_atoms_Å": {"O": [1.81, 1.81]}, "guest_off_its_site_Å": 0.03, "largest_move_of_a_host_atom_Å": 0.14, "the_cell's_moment_μB": 3, "moment_on_the_guest_μB": 2.17, "highest_filled_orbital": {"eV": 1.29, "percent_on_the_guest": 20}, "lowest_empty_orbital": {"eV": 5.12, "percent_on_the_guest": 70}}, "-2": {"nearest_atoms_Å": {"O": [1.91, 1.91, 1.95, 1.95]}, "guest_off_its_site_Å": 0.22, "largest_move_of_a_host_atom_Å": 0.35, "the_cell's_moment_μB": 2, "moment_on_the_guest_μB": 1.77, "highest_filled_orbital": {"eV": 3.09, "percent_on_the_guest": 66}, "lowest_empty_orbital": {"eV": 6.29, "percent_on_the_guest": 0}}}}, "DD-RSH-CAM": {"moments_and_shares": "Hirshfeld's and Voronoi's, in our DFT code", "nearest_atoms_of_the_replaced_atom_Å": {"O": [1.71, 1.71, 1.72, 1.72]}, "by_charge": {"+6": {"is_settled": false, "nearest_atoms_Å": {"O": [1.99, 2.02, 2.03, 2.09, 2.19]}, "guest_off_its_site_Å": 1.93, "largest_move_of_a_host_atom_Å": 1.58, "the_cell's_moment_μB": 2, "moment_on_the_guest_μB": 1.88, "highest_filled_orbital": {"eV": 0.58, "percent_on_the_guest": 4}, "lowest_empty_orbital": {"eV": 6.73, "percent_on_the_guest": 2}}, "+5": {"is_settled": false, "nearest_atoms_Å": {"O": [2.07, 2.07, 2.16, 2.24]}, "guest_off_its_site_Å": 1.86, "largest_move_of_a_host_atom_Å": 1.51, "the_cell's_moment_μB": 1, "moment_on_the_guest_μB": 1.85, "highest_filled_orbital": {"eV": 1.52, "percent_on_the_guest": 7}, "lowest_empty_orbital": {"eV": 7.89, "percent_on_the_guest": 2}}, "+3": {"is_settled": false, "nearest_atoms_Å": {"O": [2.01, 2.08, 2.22]}, "guest_off_its_site_Å": 1.91, "largest_move_of_a_host_atom_Å": 1.51, "the_cell's_moment_μB": 1, "moment_on_the_guest_μB": 1.85, "highest_filled_orbital": {"eV": 1.76, "percent_on_the_guest": 7}, "lowest_empty_orbital": {"eV": 7.24, "percent_on_the_guest": 2}}, "+2": {"is_settled": false, "nearest_atoms_Å": {"O": [1.89, 2.14, 2.21]}, "guest_off_its_site_Å": 1.88, "largest_move_of_a_host_atom_Å": 2.13, "the_cell's_moment_μB": 0, "moment_on_the_guest_μB": 1.86, "highest_filled_orbital": {"eV": 2.08, "percent_on_the_guest": 10}, "lowest_empty_orbital": {"eV": 8.92, "percent_on_the_guest": 1}}, "0": {"is_settled": false, "nearest_atoms_Å": {"O": [1.76, 1.76, 1.77, 1.95]}, "guest_off_its_site_Å": 0.16, "largest_move_of_a_host_atom_Å": 0.18, "the_cell's_moment_μB": 4, "moment_on_the_guest_μB": 2.46, "highest_filled_orbital": {"eV": 0.86, "percent_on_the_guest": 2}, "lowest_empty_orbital": {"eV": 5.87, "percent_on_the_guest": 5}}, "-1": {"is_settled": false, "nearest_atoms_Å": {"O": [1.8, 1.8, 1.8, 1.8]}, "guest_off_its_site_Å": 0.04, "largest_move_of_a_host_atom_Å": 0.14, "the_cell's_moment_μB": 3, "moment_on_the_guest_μB": 2.49, "highest_filled_orbital": {"eV": 1.05, "percent_on_the_guest": 4}, "lowest_empty_orbital": {"eV": 9.04, "percent_on_the_guest": 10}}, "-2": {"is_settled": false, "nearest_atoms_Å": {"O": [1.91, 1.91, 1.94, 1.94]}, "guest_off_its_site_Å": 0.21, "largest_move_of_a_host_atom_Å": 0.37, "the_cell's_moment_μB": 2, "moment_on_the_guest_μB": 1.87, "highest_filled_orbital": {"eV": 2.5, "percent_on_the_guest": 40}, "lowest_empty_orbital": {"eV": 9.13, "percent_on_the_guest": 0}}}}}, "structure": {"host": {"relaxed_in": "r²SCAN", "relaxed_by": "our DFT code", "cell": {"a": 4.988, "c": 5.674}, "sites": [["Ge", "3a", 0.4511, 0, "1/3"], ["O", "6c", 0.093, 0.6968, 0.4232]], "starting_structure": "a measured one from the Crystallography Open Database"}, "defect_in_r²SCAN": {"supercell_vectors_Å": [[-4.988, -8.639, 0.0], [-9.975, 0.0, 0.0], [0.0, 0.0, -11.349]], "the_16_nearest_atoms_from_the_guest_by_charge_Å": {"+3, not settled": [["O", -0.08, 1.36, 1.12], ["O", -1.82, -0.08, -0.16], ["O", 0.06, 0.98, -1.69], ["O", 0.14, -1.68, -1.02], ["O", -0.41, -1.3, 1.66], ["O", 2.32, -0.07, -0.07], ["Ge", -2.19, -1.13, 1.21], ["O", -0.8, 1.83, -1.89], ["Ge", 0.52, -1.63, -2.77], ["Ge", 0.36, -0.72, 3.19], ["Ge", 0.35, 3.06, 1.2], ["Ge", 2.84, -1.2, 1.25], ["Ge", 1.09, -3.16, -0.5], ["O", 2.04, -0.61, 2.7], ["O", 2.42, 2.53, -1.13], ["O", 2.31, -2.8, 0.66]], "+1, not settled": [["O", -1.01, -1.33, 0.52], ["O", -1.02, 1.33, -0.52], ["O", 1.04, -0.39, -1.37], ["O", 1.03, 0.4, 1.37], ["Ge", 1.68, -1.97, -1.92], ["Ge", 1.67, 1.98, 1.92], ["Ge", -0.83, 2.45, -1.93], ["Ge", -0.84, -2.44, 1.94], ["O", -1.64, -1.7, -2.37], ["O", -1.64, 1.7, 2.38], ["O", 1.45, -2.99, -0.5], ["O", 1.45, 3.0, 0.5], ["O", 0.85, 2.61, -2.38], ["O", 0.85, -2.61, 2.39], ["O", -1.67, 1.68, -3.28], ["O", -1.67, -1.67, 3.28]], "0": [["O", -1.04, -1.39, 0.43], ["O", -1.04, 1.39, -0.43], ["O", 1.0, -0.34, -1.44], ["O", 1.0, 0.34, 1.44], ["Ge", -0.84, 2.39, -1.88], ["Ge", -0.84, -2.39, 1.89], ["Ge", 1.66, -1.91, -1.9], ["Ge", 1.66, 1.92, 1.9], ["O", 1.47, -2.97, -0.49], ["O", 1.47, 2.97, 0.49], ["O", -1.66, -1.7, -2.39], ["O", -1.66, 1.7, 2.39], ["O", 0.83, 2.64, -2.38], ["O", 0.83, -2.63, 2.39], ["O", -1.66, 1.67, -3.27], ["O", -1.66, -1.67, 3.28]], "-1": [["O", 1.01, 0.29, 1.49], ["O", 1.03, -0.29, -1.47], ["O", -1.14, 1.36, -0.46], ["O", -1.12, -1.38, 0.45], ["Ge", -0.86, 2.37, -1.84], ["Ge", 1.65, 1.84, 1.91], ["Ge", -0.84, -2.38, 1.84], ["Ge", 1.65, -1.86, -1.9], ["O", 1.48, 2.93, 0.51], ["O", 1.47, -2.94, -0.5], ["O", -1.63, 1.73, 2.38], ["O", -1.64, -1.74, -2.38], ["O", 0.81, 2.65, -2.37], ["O", 0.82, -2.67, 2.37], ["O", -1.63, 1.73, -3.32], ["O", -1.62, -1.75, 3.31]], "-2": [["O", -1.03, 1.48, -0.53], ["O", -0.95, -1.57, 0.41], ["O", 1.17, -0.22, -1.52], ["O", 1.22, 0.08, 1.5], ["Ge", 1.82, 1.64, 1.85], ["Ge", 1.78, -1.77, -1.9], ["Ge", -0.7, 2.42, -1.91], ["Ge", -0.66, -2.53, 1.79], ["O", -1.45, 1.69, 2.32], ["O", 1.68, 2.77, 0.47], ["O", -1.48, -1.83, -2.41], ["O", 1.65, -2.91, -0.53], ["O", 0.97, 2.7, -2.45], ["O", 1.0, -2.83, 2.38], ["O", -3.71, 0.37, 1.34], ["O", -3.73, -0.5, -1.42]]}}}, "notes": {"on all the methods": ["Charges from +6 to −4 were calculated, in a supercell of 72 atoms whose images lie 10.0 Å apart. There, at one mean-value k-point, away from Γ, VASP relaxed 146 defect structures with PBEsol, and then, with r²SCAN, the best at each charge that the defect held. A relaxation stops, often at its first step in the second functional, once it is predicted to gain under 4 meV more in the first or 8 meV in the second (16 after its first step), and that gain is counted. One that runs out of steps may have up to 50 meV left. The size correction (after Kumagai and Oba) uses a static permittivity of 5.9 to 6.0 by axis. Of the structures in PBEsol, 40 began from random distortions, at charges of +5, +3, +1, 0, −1 and −2, and 24 of these came to no usable end. Where PBEsol left other forms near the best there, the lowest few were relaxed in r²SCAN too. Last, 19 in PBEsol began from the best structure of a nearby charge. That stage found no clearly lower state that is counted. Since the first supercell's size can decide between close structures, one more of them, at a charge of +3, was relaxed in r²SCAN in a larger one too. So were two that came of relaxing a winner's structure at a nearby charge in the first supercell, at charges of +5 and +2. For the charge +3 such a structure lies 0.56 eV (10% of HSE06's gap) below the earlier choice there, and 0.48 eV above it in the first supercell. It takes that one's place in both cells. Of those, one gave no usable comparison. Unless it was supplied later, a structure that was replaced didn't go on to the hybrids, in which it could be the lower. Afterwards the best structure was relaxed again in r²SCAN with another net moment: 2 μB at +6, 2 μB at +2 and 1 μB at +1. Such starting structures were picked by the spins that a hybrid or a second code had found in a first pass, by close d orbitals, or by the next charge's new spin. That gave a lower state, in the first supercell by 0.90 eV at +6 (from 0 to 2 μB) and 0.02 eV at +2 (from 0 to 2 μB). After all that, two more structures were supplied, since other runs of ours suggested a lower state or a further stable charge. At +3 and +2 there were two that we had relaxed from HSE06's structure in a first pass. Each was relaxed in r²SCAN in the first supercell and, if it was sound there, in the larger one, which decides. At +3 and +2 it gave no clearly lower state that is counted in r²SCAN.", "Only the nearest neighbours are listed, so longer bonds may be left out.", "Every value leaves out spin–orbit coupling, which in r²SCAN hardly changes the host's gap.", "The host was relaxed with its symmetry kept. On a coarser k-mesh that both codes took, VASP's gap with the supercell's PAW files differs from our DFT code's in HSE06 by −0.032 eV (−0.6%), and in DD-RSH-CAM by −0.039 eV (−0.5%).", "DD-RSH-CAM's share of exact exchange comes from the electronic permittivity in r²SCAN, and wasn't made self-consistent. Fitted to the screening in the random-phase approximation on r²SCAN's bands, its inverse range is 1.37 Å⁻¹.", "The search can still miss a lower structure. In 91 settled defects of a random sample, twelve further random starting structures at each charge that they held lowered the least energy at some Fermi level by over 0.1 eV in 11, in r²SCAN's first supercell. The median of those falls was 0.4 eV (17% of the gap), and the largest 1.9 eV. Counting unstable charges too, 27 of 424 states fell by over 0.1 eV. This record's values include no such further random structures.", "To scale any error here, 0.1 eV is 1.8% of this crystal's gap in HSE06. The tests and other runs of ours that the methods' notes cite mostly used earlier builds of the programs."], "on r²SCAN": ["At a charge of +2, HSE06's search found another spin lower, by up to 1.59 eV. That may not have been run or counted in r²SCAN, so its energy there may be too high, and a level wrong or missing.", "Aligned by the mean electrostatic potential, HSE06's valence-band top lies 0.88 eV below r²SCAN's, and its conduction-band bottom 0.37 eV above r²SCAN's, whose gap is 4.24 eV with the supercell's settings. Unless it is said below, a deep level stays put while those edges move, so its depth changes by that edge's shift.", "With r²SCAN, VASP also relaxed the states that are stable or nearly so in a larger supercell, of 162 atoms whose images lie 14.3 Å apart, and corrected them likewise. That changed their energies by +1.25 eV at +5, +0.24 eV at +4, +0.07 eV at +3, +0.30 eV at +2, 0.00 eV at +1, 0.00 eV at 0, 0.00 eV at −1 and +0.03 eV at −2. The results include those changes, while the structures and the relaxation that follows a capture are the first cell's. Any other charge takes the change of the nearest one that was repeated, or of that one's earlier structure where the larger cell chose another. Counting from the valence-band top, and with the structures that the larger cell chose, the first cell alone gave (+5/+3) at 0.27 eV; (+3/+1) at 1.18 eV; (+1/0) at 1.23 eV; (0/−1) at 2.63 eV; (−1/−2) at 5.04 eV.", "The level (+3/+1) takes more than one electron at once (negative U), and there the charge +2 lies 0.56 eV higher.", "At a charge of 0 the defect can capture an electron from the conduction-band bottom, which frees 2.86 eV. The atoms then move, by 1.9 amu^½ Å in mass-weighted distance, and give 0.68 eV to phonons, so the emission peaks at 2.19 eV. Of that relaxation, 0.33 eV is the correction for the cell's size, mostly for the ions' polarisation beyond it. The motion and its forces are only those within the cell. By the forces that set off that motion, the phonons' mean energy is 89 meV, and so the Huang–Rhys factor is 7.6. That makes the band 0.58 eV wide at half its height in the cold, and 0.60 eV at 300 K. The two states' parabolas cross 1.8 eV up, which is the classical barrier to capture without light. Any error in HSE06's gap passes into these energies. Stiff modes rule the phonons' mean energy, so the Huang–Rhys factor is a lower bound. This isn't the light of a transition within Ni's own d or f shells, which wasn't calculated. In our tests of an earlier version of this method in GaN, emission peaks were 0.15 to 0.9 eV too low, or 4 to 26% of its gap.", "Where Ni has a partly filled d or f shell, its levels are less sure, since r²SCAN misplaces such a shell. The spin isn't settled, since in the first supercell, with five unpaired electrons the charge of +3 lies only about 0.02 eV higher than with one; and with three unpaired electrons the charge of +1 lies only about 0.13 eV higher than with five. At a charge of −3 a state with three unpaired electrons lay lowest in PBEsol, but had some of its charge in a band. So the one that was kept, with one unpaired electron, may be an excited state, and that charge more stable than it seems.", "At a charge of +6 the atoms that have moved form a chain of bonds from the defect to its own image, and that structure has no energy from a larger supercell. In r²SCAN, 58 other states with such a chain rose in one by a median of 0.4 eV (6% of the gap) more than is usual for their crystal and charge, so the energy and levels at that charge aren't settled.", "These numbers aren't settled, and are only for information. With the Fermi level at the valence-band top, the formation energy came out at 1.46 eV at a charge of +6.", "No formation energy is given at a charge of −3 or −4, where the spin that lay lowest in PBEsol had some of its charge in a band, so that the one that was kept may be an excited state.", "O₂ is taken as no richer than at 1000 K and 1 bar, and all else is at 0 K. With the Fermi level less than 0.06 eV above the valence-band top its energy is below zero, so it would form until it had pushed the Fermi level back.", "The size correction reaches 4.5 eV in the first supercell, so the energy at a charge of +5, +4 and +3 is less sure. HSE06 often makes so wide a gap too narrow, by a few tenths of an eV or, in the widest, by over 2 eV, so levels may lie further from one edge or both than is given, and one just inside the true gap may be missed. The edges' error also passes into the formation energies of charged states, and of those with a shallow or localised carrier.", "At a charge of +3, some of the holes are in a bond between the host's own O atoms. In r²SCAN the lowest such bond that we found in the perfect crystal, calculated likewise, has its own level (+2/0) 0.25 eV above the valence-band top.", "The chemical potentials rest on energies at 0 K in r²SCAN, by our DFT code, of the elements, the host and any competing phases, each relaxed within its symmetry and searched for lower magnetic states in small cells. Those phases were picked from lists of known and predicted crystals by earlier calculations and learned potentials' estimates, so one may have been missed. Unmeasured cells that seem to be only the host with a little of the guest weren't counted."], "on HSE06": ["Our DFT code then relaxed the perfect cell and 26 of the defect's structures in HSE06, on the same lattice. The perfect cell's atoms moved by up to 0.06 Å, which gained 0.86 eV, and the defect's structures were given the same moves beforehand. The valence-band top and the gap of 5.58 eV are HSE06's by our DFT code for the crystal's own cell, whose atoms were relaxed likewise, but on a k-mesh and with its symmetry kept. That widened the gap by 0.10 eV.", "At each structure's end our DFT code searched for a lower electronic state, with the net spin free. The atoms were held in that search, so it can miss a state that is lower only once they have moved. At a charge of +4 it found a state 0.83 eV lower, with a net moment of 2.0 μB, which isn't counted, since the host's atoms take moments in it. At a charge of +3 the state that counts is that search's, with one unpaired electron, and lies 0.20 eV below the state with five unpaired electrons from which the search began, which is part of its gain on relaxing. At a charge of +2 the state that counts is that search's, with opposed moments and no net spin, and lies 1.59 eV below the state with no net spin from which the search began, which is part of its gain on relaxing. At a charge of +1 the state that counts is that search's, with five unpaired electrons, and lies 0.11 eV below the state with three unpaired electrons from which the search began, which is part of its gain on relaxing. At a charge of −4 the state that counts is that search's, with opposed moments and no net spin, and lies 0.26 eV below the state with no net spin from which the search began, which is part of its gain on relaxing.", "At a charge of +5 the defect was also relaxed from the structure and spin that it has in DD-RSH-CAM, which gave no clearly lower state that it holds tightly. At a charge of +3 the defect was also relaxed from the structure and spin that it has in DD-RSH-CAM, which gave no clearly lower state that it holds tightly. At a charge of +2 the defect was also relaxed from the structure and spin that it has in DD-RSH-CAM, which gave a lower state than it had until then. At a charge of 0 the defect was also relaxed from the structure and spin that it has in DD-RSH-CAM, which gave no clearly lower state that it holds tightly. Last, this hybrid relaxed the defect straight from each supplied structure. At +3 and +2 that gave no clearly lower state that is counted.", "With r²SCAN, VASP also relaxed the states that are stable or nearly so in a larger supercell, of 162 atoms whose images lie 14.3 Å apart, and corrected them likewise. That changed their energies by +1.25 eV at +5, +0.24 eV at +4, +0.07 eV at +3, +0.30 eV at +2, 0.00 eV at +1, 0.00 eV at 0, 0.00 eV at −1 and +0.03 eV at −2. HSE06 wasn't run in that cell, and its energies at those charges are given the same changes. Any other charge takes the change of the nearest one that was repeated, or of that one's earlier structure where the larger cell chose another.", "It takes more than one electron at once (negative U), and there the charge +1 lies 0.91 eV higher. (0/−1) lies 1.96 eV above the valence-band top and 3.63 eV below the conduction-band bottom. (−1/−2) lies 4.87 eV above the valence-band top and 0.71 eV below the conduction-band bottom.", "Counting from the valence-band top, the study from r²SCAN's energies, in HSE06's gap of 5.49 eV on r²SCAN's structure, has (+3/+1) at 1.14 eV; (+1/0) at 1.23 eV; (0/−1) at 2.62 eV; (−1/−2) at 5.07 eV.", "At a charge of −2, with two unpaired electrons and 88% of the atoms' spin on one Ni, it has 4 O at 1.91 to 1.95 Å, where Ge had 4 O at 1.72 Å. At a charge of 0, with four unpaired electrons and 56% of the atoms' spin on one Ni, it has 4 O at 1.77 Å, where Ge had 4 O at 1.72 Å.", "The defect's own relaxation in HSE06 gained 0.66 eV at +6, 0.53 eV at +5, 0.35 eV at +4, 0.39 eV at +3, 1.68 eV at +2, 0.50 eV at +1, 0.02 eV at 0, 0.03 eV at −1, 0.10 eV at −2, 0.16 eV at −3 and 1.19 eV at −4.", "At a charge of 0 the defect can capture an electron from the conduction-band bottom, which frees 3.63 eV. The atoms then move, by 1.9 amu^½ Å in mass-weighted distance, and give 0.77 eV to phonons, so the emission peaks at 2.86 eV. Of that relaxation, 0.35 eV is the correction for the cell's size, mostly for the ions' polarisation beyond it. The motion and its forces are only those within the cell. By the forces that set off that motion, the phonons' mean energy is 94 meV, and so the Huang–Rhys factor is 8.1. That makes the band 0.63 eV wide at half its height in the cold, and 0.65 eV at 300 K. The two states' parabolas cross 2.7 eV up, which is the classical barrier to capture without light. Any error in HSE06's gap passes into these energies. Stiff modes rule the phonons' mean energy, so the Huang–Rhys factor is a lower bound. This isn't the light of a transition within Ni's own d or f shells, which wasn't calculated. This hybrid's light, as it's calculated here, wasn't checked against measurement.", "Where Ni has a partly filled d or f shell, its levels are less sure, since its starting structures and spins come mostly from semilocal functionals, and a hybrid too can misplace such a shell.", "In the study in r²SCAN, the last hole at a charge of +2 is bound hardly more deeply, if at all, than one that traps itself in the perfect crystal, which gains 0.81 eV with its self-interaction avoided. So it may belong or pass to the host, and that charge may not be stable. HSE06 often makes so wide a gap too narrow, by a few tenths of an eV or, in the widest, by over 2 eV, so levels may lie further from one edge or both than is given, and one just inside the true gap may be missed.", "The search can miss holes that are trapped on separate anions, and the hybrid was given a further start for them only where its notes say so, on one choice of atoms. So a state with several holes may lie lower than any here, by some tenths of an eV or more, which would move or add levels on the valence band's side.", "At a charge of +3 or +2, some of the holes are in a bond between the host's own O atoms. In HSE06 the lowest such bond that we found in the perfect crystal, calculated likewise, has its own level (+2/0) 0.27 eV above the valence-band top. To move two of the defect's holes into one far away would cost 2.97 eV at +3 and 3.11 eV at +2."], "on DD-RSH-CAM": ["Our DFT code then relaxed the perfect cell and 27 of the defect's structures in DD-RSH-CAM, on the same lattice. The perfect cell's atoms moved by up to 0.12 Å, which gained 3.44 eV, and the defect's structures were given the same moves beforehand. The valence-band top and the gap of 8.38 eV are DD-RSH-CAM's by our DFT code for the crystal's own cell, whose atoms were relaxed likewise, but on a k-mesh and with its symmetry kept. That widened the gap by 0.43 eV. DD-RSH-CAM's share of exact exchange falls from 100% at short range to 34% at long range, which is the inverse of the crystal's electronic permittivity, and is half way between at 0.3 Å.", "At a charge of +5, some of the holes are in a bond between the host's own O atoms. In DD-RSH-CAM the lowest such bond that we found in the perfect crystal, calculated likewise, has its own level (+2/0) 1.80 eV above the valence-band top. The defect's state in DD-RSH-CAM lies 0.71 eV higher than it would with such holes in such bonds far away, so they are taken as the host's, and that method counts no charge from +5 up. Whether a charge more positive than +3 is stable isn't known.", "At each structure's end our DFT code searched for a lower electronic state, with the net spin free. The atoms were held in that search, so it can miss a state that is lower only once they have moved. At a charge of +4 that search didn't finish. At a charge of +3 the state that counts is that search's, with one unpaired electron, and lies 0.06 eV below the state with five unpaired electrons from which the search began, which is part of its gain on relaxing. At a charge of +2 the state that counts is that search's, with opposed moments and no net spin, and lies 3.35 eV below the state with no net spin from which the search began, which is part of its gain on relaxing. At a charge of +1 the state that counts is that search's, with five unpaired electrons, and lies 0.08 eV below the state with three unpaired electrons from which the search began, which is part of its gain on relaxing. At a charge of −4 the state that counts is that search's, with two unpaired electrons, and lies 2.11 eV below the state with no net spin from which the search began, which is part of its gain on relaxing.", "At a charge of +5 the defect was also relaxed from the structure and spin that it has in HSE06, which gave no clearly lower state that it holds tightly. At a charge of +3 the defect was also relaxed from the structure and spin that it has in HSE06, which gave no clearly lower state that it holds tightly. At a charge of +2 the defect was also relaxed from the structure and spin that it has in HSE06, which gave no clearly lower state that it holds tightly. At a charge of 0 the defect was also relaxed from the structure and spin that it has in HSE06, which gave no clearly lower state that it holds tightly. Last, this hybrid relaxed the defect straight from each supplied structure. At +3 and +2 that gave no clearly lower state that is counted.", "With r²SCAN, VASP also relaxed the states that are stable or nearly so in a larger supercell, of 162 atoms whose images lie 14.3 Å apart, and corrected them likewise. That changed their energies by +1.25 eV at +5, +0.24 eV at +4, +0.07 eV at +3, +0.30 eV at +2, 0.00 eV at +1, 0.00 eV at 0, 0.00 eV at −1 and +0.03 eV at −2. DD-RSH-CAM wasn't run in that cell, and its energies at those charges are given the same changes. Any other charge takes the change of the nearest one that was repeated, or of that one's earlier structure where the larger cell chose another. But the hybrid's state takes +0.10 eV at +3 and +1.02 eV at +2 instead, which is r²SCAN's change for another of its structures or spins.", "As the Fermi level rises through the gap, the defect's charge seems to go from +6 to +5, then +3, then +2, then 0, then −1, then −2. (+6/+5) isn't settled, and came out 1.23 eV above the valence-band top and 7.14 eV below the conduction-band bottom. (+5/+3) isn't settled, and came out 1.44 eV above the valence-band top and 6.93 eV below the conduction-band bottom. It takes more than one electron at once (negative U), and there the charge +4 lies 5.22 eV higher. (+3/+2) isn't settled, and came out 2.77 eV above the valence-band top and 5.61 eV below the conduction-band bottom. (+2/0) isn't settled, and came out 3.43 eV above the valence-band top and 4.95 eV below the conduction-band bottom. It takes more than one electron at once (negative U), and there the charge +1 lies 0.70 eV higher. (0/−1) isn't settled, and came out 3.59 eV above the valence-band top and 4.79 eV below the conduction-band bottom. (−1/−2) isn't settled, and came out 6.55 eV above the valence-band top and 1.83 eV below the conduction-band bottom.", "Counting from the valence-band top, the study from r²SCAN's energies, in HSE06's gap of 5.5 eV, has (+3/+1) at 1.14 eV; (+1/0) at 1.23 eV; (0/−1) at 2.62 eV; (−1/−2) at 5.07 eV. That puts (+3/+1) 4.35 eV, (+1/0) 4.25 eV, (0/−1) 2.86 eV and (−1/−2) 0.42 eV below HSE06's conduction-band bottom.", "At a charge of −2, with two unpaired electrons and 94% of the atoms' spin on one Ni, it has 4 O at 1.91 to 1.94 Å, where Ge had 4 O at 1.70 Å. At a charge of −1, with three unpaired electrons and 83% of the atoms' spin on one Ni, it has 4 O at 1.80 Å, where Ge had 4 O at 1.70 Å. At a charge of 0, with four unpaired electrons and 61% of the atoms' spin on one Ni, it has 4 O at 1.76 to 1.95 Å, where Ge had 4 O at 1.70 Å.", "The defect's own relaxation in DD-RSH-CAM gained 2.09 eV at +6, 1.80 eV at +5, 1.40 eV at +4, 1.34 eV at +3, 5.74 eV at +2, 1.93 eV at +1, 0.91 eV at 0, 0.06 eV at −1, 0.28 eV at −2, 0.65 eV at −3 and 3.79 eV at −4.", "The following capture's numbers are only for information, and aren't settled, since its level isn't. At a charge of 0 the defect can capture an electron from the conduction-band bottom, which frees 4.79 eV. The atoms then move, by 2.8 amu^½ Å in mass-weighted distance, and give 1.54 eV to phonons, so the emission peaks at 3.25 eV. Of that relaxation, 0.36 eV is the correction for the cell's size, mostly for the ions' polarisation beyond it. The motion and its forces are only those within the cell. By the forces that set off that motion, the phonons' mean energy is 64 meV, and so the Huang–Rhys factor is 24. That makes the band 0.74 eV wide at half its height in the cold, and 0.81 eV at 300 K. The two states' parabolas cross 1.7 eV up, which is the classical barrier to capture without light. Any error in DD-RSH-CAM's gap passes into these energies.", "Where Ni has a partly filled d or f shell, its levels are less sure, since its starting structures and spins come mostly from semilocal functionals, and a hybrid too can misplace such a shell. At a charge of +6 the correction for the cell's size is 7.2 eV. It takes the charge as a point, and hasn't been tested here at so high a charge, so what rests on that state is less sure than usual.", "In our tests on oxides of Zn, Cd or main-group metals, DD-RSH-CAM's gap was usually wider than the measured one, in nine of them by 0.7 eV on average. So this gap may be too wide, and levels may lie nearer one edge or both than is given.", "The search can miss holes that are trapped on separate anions, and the hybrid was given a further start for them only where its notes say so, on one choice of atoms. So a state with several holes may lie lower than any here, by some tenths of an eV or more, which would move or add levels on the valence band's side.", "At a charge of +3 or +2, some of the holes are in a bond between the host's own O atoms. In DD-RSH-CAM the lowest such bond that we found in the perfect crystal, calculated likewise, has its own level (+2/0) 1.80 eV above the valence-band top.", "No charge more positive than +6 was calculated, though it may reach one, so a level may be missing, and the formation energy too high."]}, "run_times": ["HSE06 single point, with a search for lower states, in our DFT code, 2 runs (72 atoms): 269 to 706 s each on 8 vCPUs (AMD EPYC, Intel Xeon).", "HSE06 relaxation, with a search for lower states, in our DFT code, 28 runs (72 atoms): 606 to 14,694 s each on 8 vCPUs (AMD EPYC, Intel Xeon).", "HSE06 band edges of the host in our DFT code (9 atoms): 13 s on 16 vCPUs (AMD EPYC).", "HSE06 relaxation of the host's own cell in our DFT code (9 atoms): 27 s on 8 vCPUs (AMD EPYC).", "HSE06 band edges of the host in our DFT code (9 atoms): 71 s on 8 vCPUs (Intel Xeon).", "DD-RSH-CAM single point, with a search for lower states, in our DFT code, 2 runs (72 atoms): 865 to 903 s each on 8 vCPUs (AMD EPYC, Intel Xeon).", "DD-RSH-CAM relaxation, with a search for lower states, in our DFT code, 29 runs (72 atoms): 1,255 to 28,279 s each on 8 vCPUs (AMD EPYC, Intel Xeon).", "DD-RSH-CAM band edges of the host in our DFT code (9 atoms): 24 s on 16 vCPUs (AMD EPYC).", "DD-RSH-CAM relaxation of the host's own cell in our DFT code (9 atoms): 123 s on 8 vCPUs (Intel Xeon).", "DD-RSH-CAM band edges of the host in our DFT code (9 atoms): 52 s on 8 vCPUs (Intel Xeon).", "HSE06 single point of a reference in our DFT code, 2 runs (1 to 2 atoms): 20 to 104 s each on 8 vCPUs (AMD EPYC).", "r²SCAN single point, with a search for lower states, in our DFT code, 6 runs (72 atoms): 94 to 316 s each on 8 vCPUs (AMD EPYC, Intel Xeon).", "r²SCAN single point of a reference in our DFT code, 2 runs (1 to 2 atoms): 4 to 5 s each on 8 vCPUs (AMD EPYC)."]}